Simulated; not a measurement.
{"formula": "Sr3MgIrO6", "space_group": "R-3c", "property": "band gap and magnetic moments under pressure", "method": {"name": "r²SCAN, from cells of slightly less and more volume with the shape and atoms relaxed, at 0 K", "program": "dft", "known_error": "In our tests of r²SCAN on nine mostly stiff crystals without moments, the gap's dE/d ln V was on average 1.0 eV from the measured one and its dE/dP 7 meV per GPa, though a soft crystal's error per GPa can be many times that, and those tests say nothing of a magnet's slopes."}, "notes": ["The remaining notes are on the crystal's structure and ground state.", "The ground state's two gaps alone don't show whether spin–orbit coupling has inverted the bands.", "The magnetic orders were compared without spin–orbit coupling, which is strong on Ir, and can change which is lowest.", "r²SCAN can choose the wrong magnetic order, or give one to a crystal that really has none."], "caution": "Some of these results are doubtful; see the notes after them.", "values": {"gap_slope_with_pressure_meV_per_GPa": -8.7, "gap_slope_with_log_volume_eV": 1.04, "least_direct_gap_slope_with_log_volume_eV": 0.74, "log_moment_slope_with_log_volume": 0.08, "hydrostatic_bulk_modulus_GPa": 119}, "structure": {"cell": {"a": 9.643, "c": 11.096}, "sites": [["Sr", "18e", 0.3649, 0, 0.25], ["Mg", "6a", 0, 0, 0.25], ["Ir", "6b", 0, 0, 0], ["O", "36f", 0.0205, 0.1718, 0.3847]], "relaxed_in": "r²SCAN", "starting_structure": "a calculated one from the Materials Project"}, "ground_state": {"method": "r²SCAN", "program": "dft", "energy_above_hull_meV_per_atom": 0, "band_gap_eV": 0.08, "band_gap_with_spin_orbit_eV": 0.14, "magnetic_order": "ferromagnetic", "kind_of_order_is_decided_in_this_method": false}, "notes_on_the_results": {"notes": ["With 1% less and more volume (steps of 0.01 in ln V), and the shape and atoms relaxed, in the same magnetic order, the pressure changes by +1.21 and −1.16 GPa, which is a bulk modulus of 119 GPa. Each 1% of volume changes a by 0.35% and c by 0.30%.", "The r²SCAN gap changes by −10 meV when squeezed and by +10 meV when stretched, so dE/d ln V is 1.04 eV and dE/dP is −8.7 meV per GPa.", "The least direct gap changes by −7 meV when squeezed and by +7 meV when stretched, so its dE/d ln V is 0.74 eV and its dE/dP is −6.2 meV per GPa.", "The integral of the spin density's size, which is 0.10 μB per atom, changes by −0.08% when squeezed and by +0.08% when stretched, so d ln m/d ln V is 0.08. The net moment doesn't change.", "Its elastic constants didn't settle whether the structure is mechanically stable, and these results are for it with its symmetry kept.", "A slope of under 1 eV in the volume is within the method's error, so even its sign is unsure.", "Spin–orbit coupling may invert the bands, and these values, which leave it out, could then be far off.", "The remaining notes are on the crystal's structure and ground state.", "The magnetic order is undecided, since the lowest states are too close to rank with confidence.", "A distortion to a lower symmetry strains the crystal by up to 1.1% and shifts atoms by up to 0.05 Å, which is averaged out in the structure that is given.", "Without a U, the gap in r²SCAN of a compound with moments on an open d shell can be several times too narrow."]}, "run_times": {"this_property": ["r²SCAN relaxation in a fixed cell, 7 runs (22 atoms, 320 k-points, spin-polarised): from 51 s (1 step) to 2.1 min (5 steps) on 16 vCPUs (AMD EPYC), summing to 11 min.", "r²SCAN single point with band energies, 3 runs (22 atoms, 320 k-points, spin-polarised): from 54 s (bands at 230 k-points) to 59 s (bands at 218 k-points) on 16 vCPUs (AMD EPYC), summing to 2.9 min.", "Together these used 3.6 vCPU-hours."]}}